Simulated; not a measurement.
{"title": "A matched pair for the selective deposition of Ru: Ru(tmm)(CO)₃, with PhCOOH as the inhibitor, on TiN(100) and on SiO₂", "precursor": "Ru(tmm)(CO)₃ [tricarbonyl(trimethylenemethane)ruthenium]", "inhibitor": "PhCOOH [benzoic acid]", "series": ["Selective deposition: Ru(tmm)(CO)₃ [tricarbonyl(trimethylenemethane)ruthenium], after each inhibitor, on two surfaces. The first is bare TiN(100), and the second is amorphous SiO₂ with 4.1 OH per nm²"], "method": "Plane-wave PAW DFT, on periodic slabs. Learned potentials quenched any glass and proposed the poses and paths, and r²SCAN+rVV10 refined the lowest, so it gives the structures, bond lengths and charges. The other functionals' energies are single points on those structures, with hybrids only where the slab has a gap. A lower pose or path may exist, and only a few sorts of first reaction were searched. On a layer those were up to three sorts at what is left of the surface, and one attack on the inhibitor.", "known_errors": "Such calculations failed our test of whether they predict a measured selectivity. A kinetic rule, which we fixed beforehand, turned their energies into a call of growth on one surface, on the other, or with no selectivity. It was right for 22 of 50 published cases (44%), where always saying “no selectivity” is right for 25. Of the 25 selective cases it got 6 and had 3 backwards, and it called 9 of the other 25 selective. Where all the functionals agreed it was right for 19 of 38. On 24 further cases it got 11, as does that same guess. This tests the slabs, the energies and that rule together, and says nothing of any one energy's accuracy. The simpler comparisons of rates that are given here weren't tested themselves, and neither they nor the methods' agreement should be read as a forecast of whether or where a film grows. Each surface is one small, ideal patch, which is taken to stay as it is. A rate is that of the most reactive site that was found, however scarce, so a face with few such sites can seem as reactive as one with many. Steps, grain boundaries, dirt, later reactions, the precursor's decomposition in the gas and the growth of nuclei are left out, so a ratio of first steps' rates isn't a film's selectivity. This method's transition states missed our check against measurements: r²SCAN+rVV10 put 18 of 19, mostly of small molecules on silicon and metals, lower against the gas than experiments do, and was off by 0.38 eV on average (76% of their mean size, or 3.7 decades in a rate at 250 °C), and rev-vdW-DF2 by 0.30 eV (59%). A second check judged r²SCAN+rVV10's mean errors by pass marks that we fixed beforehand. Its measurements are mostly of small molecules, and its desorptions mostly of weakly bound ones, near 200 K. The 55 free-energy barriers to desorption from metals were 22% off, mostly too high, which passes, but is no better than guessing one value for all (rev-vdW-DF2 was 30% off, mostly too low, and misses). Without Au and Ag r²SCAN+rVV10's error is 32%, which would miss. The 31 on bare oxides and graphite were 18% off, which passes (rev-vdW-DF2 was 29% off, and misses). The 20 prefactors of desorption were 1.5 decades off, mostly too high, which only just passes, but is no better than guessing one value for all. The 16 free-energy barriers to a first reaction on metals were 26% off, mostly too low, which misses (rev-vdW-DF2 was 26% off, mostly too low, and misses). The 14 free-energy barriers to a layer's decomposition on metals were 51% off, mostly too high, which misses, and is no better than guessing one value for all (rev-vdW-DF2 was 50% off, and misses). The worst was four times too high, in a perfect layer that left its fragments no free site, and 3 more layers gave no value. The 10 chances that a precursor reacts at a collision were 4.2 decades off, too high in 8, which misses, and is no better than guessing one value for all (rev-vdW-DF2 was 4.0 decades off, too high in 8, and misses). About half of those references are our estimates from the dose that saturates a face, whereas the calculation is for its best site. The 12 chances that H₂ or CH₄ reacts at a collision with a metal were 1.6 decades off, too high in 12, which passes (rev-vdW-DF2 was 1.0 decades off, too high in 10, and passes). The 43 full layers' densities were 27% off, which misses. On metals the outcome was right for 42 of 43 molecules that react on heating, and 18 of 27 that leave whole, which misses. Another 5 of its slowest cases hadn't ended. No rate was checked for a precursor of Mo, Ru or Hf, on a native oxide, or for any precursor on a layer. The SiO₂ slab isn't in its lowest form. The values here count from the slab as it was prepared, unless they say otherwise.", "definitions": "Energies are electronic ones, in eV, with no zero-point term. A binding energy, a top and a reaction energy count from the surface and the molecule apart, and are negative where they lie lower. A reaction's top is its highest saddle, or what stands in for one, and its products may lie higher still. Its barrier is that top above the whole molecule's bound state, as it's given. No barrier was searched between that state and the gas or a path's start, so the desorption barrier is taken as the binding's size. A reaction's values are those of the site where its path was followed, and its product may lie lower at another. A table of the fastest reaction's rates takes each method's own fastest at each temperature. But on a layer each reaction's way in from the gas was followed too, and gives the top where it's the harder step. A layer's loss counts from the intact layer, with any co-reactant apart. It's that of one of the better-held molecules, so a weaker one may go sooner, and the last ones later. A method that has no value for it is given r²SCAN+rVV10's in the fates. Those and the uptakes are a freshly dosed layer's, before any co-reactant. A star marks what is bound to the surface, and ·H a molecule or ligand that has taken up a hydrogen.", "rates": {"about": "Rates are by transition-state theory, from each named method's energies on r²SCAN+rVV10's structures, with a value for each temperature. The spread is the range of the methods' logarithms. rev-vdW-DF2 and optB88-vdW are close kin, so their agreement shows little. Gases are ideal, with their translation, rigid rotation, symmetry number and spin. Calculated vibrations are r²SCAN+rVV10's harmonic ones, of the whole molecule and of the surface's light atoms that it engages. A small imaginary one counts as real, and any under 50 cm⁻¹ is raised to that. Estimated vibrations come from a rule of ours, which turns a gas's rigid motions into soft vibrations and is fitted to calculated ones, so their prefactors are only typical ones. On 919 calculated states, most of them outside that fit, it misses the free energy's thermal part by 12% on average (about 13-fold in a rate at 280 °C), and by far more with bulky ligands, so it's shifted to match a like calculated state where there is one. For a bulky precursor that is bonded or reacting on an insulator's layer, that shift instead comes from fits of ours to how tightly its structure is held, made on about 4,000 calculated states. With each face left out in turn, they miss those states' thermal part by 5% on average (about threefold in a rate at 250 °C). They're less sure in the most crowded states, and at a top that is no saddle. On a conductor's layer the same fits are used, and are less sure, since they were made on insulators. They're corrected there by half of their mean miss on the clean face, for that precursor or else for others. Every site is taken to cover 0.2 nm², to match the calculated one, to ignore its neighbours and to trap each molecule that strikes it while it's empty. Desorption follows from that by detailed balance. “At once” marks a constant over kT/h, about 10¹³ s⁻¹, where this theory fails and no spread is given. A reaction's rate is how fast an unreacted site is converted for good, if that were its only reaction. A product can fall back until its by-product leaves, or until a further step uses it up, which is assumed to take a second. Only the time that a site spends unreacted is counted, so a rate can exceed that step's. A layer's group that leaves as a molecule counts as lost only once it's in the gas. An H atom that splits off an arriving molecule on a metal is assumed not to return. The rate includes the wait for a molecule, so it can't exceed the collisions, and methods that all reach that limit may still differ on the barrier. Tunnelling, other conformers and a weakly bound molecule's free gliding are left out, so the spread isn't the whole error. These are single steps on an ideal face, and not rates of growth.", "celsius": [150, 250, 350], "pressures_Pa": {"precursor": 10, "inhibitor": 100}}, "surfaces": {"TiN(100)": {"is": "bare TiN(100)", "work_function_eV": {"r²SCAN+rVV10": 2.79}}, "SiO₂": {"is": "amorphous SiO₂ with 4.1 OH per nm²", "note": "This is one patch of 1.5 nm² of one glass, whose sites differ from each other and from other patches'. It has strained small rings, and hollows about 5 Å deep.", "its_form_here": "These are the values of another form of the surface, 0.02 eV below the prepared one in r²SCAN+rVV10, to which it relaxed once a molecule was taken off.", "slab's_band_edges_from_the_vacuum_eV": {"r²SCAN+rVV10": {"highest_filled": -7.92, "lowest_empty": -1.73}, "HSE06-D3(BJ)": {"highest_filled": -8.86, "lowest_empty": -1.55}}}}, "precursor_on_the_clean_surfaces": {"TiN(100)": {"cell": "1.16 nm², 104 atoms before the gas, 3×3 k-points and 540 eV", "whole_molecule": {"held_by": "2 bonds between its C and the face's Ti and 3 bonds between its O and the face's Ti", "shortest_distances_Å": {"its C to the face's Ti": 2.13, "its O to the face's Ti": 2.13}, "its_most_stretched_bond": "C–O, by 8%", "bader_charge_of_the_bound_molecule_e": -1.15, "binding_energy_eV": {"r²SCAN+rVV10": -1.53, "rev-vdW-DF2": -1.04, "optB88-vdW": -1.26, "spread": "0.49 eV (32%)"}, "vibrations": "calculated", "desorption": {"log10_prefactor_per_second_at_250_C": 19.3, "log10_rate_constant_per_second": {"r²SCAN+rVV10": [1.7, 5.1, 7.4], "rev-vdW-DF2": [7.6, 9.9, 11.4], "optB88-vdW": [5.0, 7.8, 9.6], "spread": [5.9, 4.8, 4.0]}}}, "fastest_reaction_by_r²SCAN+rVV10_at_250_C": {"equation": "Ru(tmm)(CO)₃ → Ru(tmm)(CO)₂* + CO*", "doubts": ["Some of these results are doubtful; see the notes after them."], "sort": "scission of its Ru–CO bond", "lengths_at_its_top_Å": {"Ru–C, parting": 2.74}, "bader_charge_of_the_gas's_atoms_at_its_end_e": -1.15, "reaction_energy_eV": {"r²SCAN+rVV10": -1.75, "rev-vdW-DF2": -1.32, "optB88-vdW": -1.57, "spread": "0.43 eV (25%)"}, "vibrations": "calculated", "log10_prefactor_per_second_at_250_C": 13.1, "notes_on_the_results": {"doubts": ["By r²SCAN+rVV10 at 250 °C its product mostly falls back, so its rate rests on the assumed further step, and would be higher if that is quicker, as when its parts move apart on the metal or one of them desorbs.", "Its reaction energy is that of a lower form of the product, to which no way was calculated."]}}, "other_reactions": [{"equation": "Ru(tmm)(CO)₃ → RuC₇H₆O₃*, with new covalent bonds", "r²SCAN+rVV10": {"reaction_energy_eV": -1.32}, "notes_on_the_results": {"doubts": ["At 250 °C its product mostly falls back."]}}, {"equation": "Ru(tmm)(CO)₃ → C₇H₅O₃Ru* + H*, by C–H scission, with the H going to the face's N", "r²SCAN+rVV10": {"reaction_energy_eV": 0.11}, "notes_on_the_results": {"doubts": ["At 250 °C its product mostly falls back."]}}]}, "SiO₂": {"cell": "1.45 nm², 101 atoms before the gas, 1×1 k-points and 540 eV", "whole_molecule": {"held_by": "1 hydrogen bond between its O and the face's H", "shortest_distances_Å": {"its O to the face's H": 2.04}, "bader_charge_of_the_bound_molecule_e": 0.04, "binding_energy_eV": {"r²SCAN+rVV10": -0.86, "rev-vdW-DF2": -0.73, "optB88-vdW": -1.06, "HSE06-D3(BJ)": -0.93, "ωB97M-V": -0.89, "spread": "0.33 eV (38%)"}, "vibrations": "calculated", "desorption": {"log10_prefactor_per_second_at_250_C": 17.6, "log10_rate_constant_per_second": {"r²SCAN+rVV10": [8.8, 10.5, 11.6], "rev-vdW-DF2": [10.3, 11.7, 12.7], "optB88-vdW": [6.3, 8.5, 9.9], "HSE06-D3(BJ)": [7.9, 9.8, 11.0], "ωB97M-V": [8.4, 10.2, 11.4], "spread": [4.0, 3.2, 2.8]}}}, "fastest_reaction_by_r²SCAN+rVV10_at_250_C": {"equation": "O–H* + Ru(tmm)(CO)₃ → O–Ru(CO)₃(tmm·H)*", "doubts": ["Some of these results are doubtful; see the notes after them."], "sort": "addition of the face's O–H to its tmm ligand and its Ru", "lengths_at_its_top_Å": {"O–H, parting": 1.51, "H–C, forming": 1.3, "Ru–O, forming": 3.41}, "bader_charge_of_the_gas's_atoms_at_its_end_e": 0.73, "reaction_energy_eV": {"r²SCAN+rVV10": -1.23, "rev-vdW-DF2": -1.05, "optB88-vdW": -1.39, "HSE06-D3(BJ)": -1.19, "ωB97M-V": -1.33, "spread": "0.34 eV (28%)"}, "vibrations": "calculated", "log10_prefactor_per_second_at_250_C": 12.0, "notes_on_the_results": {"doubts": ["By r²SCAN+rVV10 at 250 °C its product mostly falls back, so its rate rests on the assumed further step, and would be higher if that is quicker.", "Its reaction energy is that of a lower form of the product, to which no way was calculated."]}}, "other_reactions": [{"equation": "Ru(tmm)(CO)₃ → Ru(tmm)(CO)₂* + CO", "doubts": ["Some of these results are doubtful; see the notes after them."], "r²SCAN+rVV10": {"reaction_energy_with_the_by_product_in_the_gas_eV": 0.93}, "notes_on_the_results": {"doubts": ["Its saddle is very loose, or another motion's."]}}]}}, "inhibitor_on_the_clean_surfaces": {"TiN(100)": {"cell": "1.16 nm², 104 atoms before the gas, 3×3 k-points and 540 eV", "whole_molecule": {"held_by": "2 bonds between its O and the face's Ti", "shortest_distances_Å": {"its O to the face's Ti": 2.11}, "its_most_stretched_bond": "O–C, by 5%", "bader_charge_of_the_bound_molecule_e": -0.74, "binding_energy_eV": {"r²SCAN+rVV10": -1.88, "rev-vdW-DF2": -1.44, "optB88-vdW": -1.65, "spread": "0.44 eV (23%)"}, "vibrations": "calculated", "desorption": {"log10_prefactor_per_second_at_250_C": 18.6, "log10_rate_constant_per_second": {"r²SCAN+rVV10": [-3.4, 0.8, 3.7], "rev-vdW-DF2": [1.9, 5.1, 7.3], "optB88-vdW": [-0.6, 3.1, 5.5], "spread": [5.3, 4.3, 3.6]}}}, "fastest_reaction_by_r²SCAN+rVV10_at_250_C": {"equation": "PhCOOH → C₇H₅O₂* + H*, by O–H scission, with the H going to the face's N", "doubts": ["Some of these results are doubtful; see the notes after them."], "sort": "scission of its O–H bond at the face's N", "lengths_at_its_top_Å": {"O–H, parting": 1.17, "H–N, forming": 1.39}, "bader_charge_of_the_gas's_atoms_at_its_end_e": -0.5, "vibrations": "calculated", "log10_prefactor_per_second_at_250_C": 12.9, "notes_on_the_results": {"doubts": ["By r²SCAN+rVV10 at 250 °C its H could return within a second, so its rate holds only if that H is carried off."]}}}, "SiO₂": {"cell": "1.45 nm², 101 atoms before the gas, 1×1 k-points and 540 eV", "whole_molecule": {"held_by": "2 hydrogen bonds between its O and the face's H and 1 hydrogen bond between its H and the face's O", "shortest_distances_Å": {"its O to the face's H": 1.66, "its H to the face's O": 1.86}, "bader_charge_of_the_bound_molecule_e": 0.05, "binding_energy_eV": {"r²SCAN+rVV10": -1.45, "rev-vdW-DF2": -1.35, "optB88-vdW": -1.63, "HSE06-D3(BJ)": -1.53, "ωB97M-V": -1.42, "spread": "0.28 eV (19%)"}, "vibrations": "calculated", "desorption": {"log10_prefactor_per_second_at_250_C": 19.2, "log10_rate_constant_per_second": {"r²SCAN+rVV10": [3.1, 6.2, 8.2], "rev-vdW-DF2": [4.2, 7.1, 9.0], "optB88-vdW": [1.0, 4.5, 6.8], "HSE06-D3(BJ)": [2.1, 5.4, 7.6], "ωB97M-V": [3.5, 6.5, 8.5], "spread": [3.2, 2.6, 2.2]}}}, "fastest_reaction_by_r²SCAN+rVV10_at_250_C": {"equation": "OH* + PhCOOH → C₇H₅O₂* + H₂O", "doubts": ["Some of these results are doubtful; see the notes after them."], "sort": "condensation of its O–H with the face's O–H group", "lengths_at_its_top_Å": {"O–H, parting": 1.06, "Si–O, parting": 1.74, "H–O, forming": 1.41, "Si–O, forming": 1.86}, "reaction_energy_with_the_by_product_in_the_gas_eV": {"r²SCAN+rVV10": -0.18, "rev-vdW-DF2": -0.12, "optB88-vdW": -0.35, "HSE06-D3(BJ)": -0.27, "ωB97M-V": -0.26, "spread": "0.23 eV (128%)"}, "the_same_with_the_product_settled_to_a_lower_form_which_the_rates_do_not_use_eV": {"r²SCAN+rVV10": -0.4, "rev-vdW-DF2": -0.37, "optB88-vdW": -0.54, "HSE06-D3(BJ)": -0.49, "ωB97M-V": -0.41, "spread": "0.17 eV (43%)"}, "desorption_barrier_of_the_by_product_eV": {"r²SCAN+rVV10": 0.69, "rev-vdW-DF2": 0.64, "optB88-vdW": 0.68, "HSE06-D3(BJ)": 0.66, "ωB97M-V": 0.63, "spread": "0.06 eV (9%)"}, "vibrations": "calculated and estimated", "log10_prefactor_per_second_at_250_C": 14.5, "notes_on_the_results": {"doubts": ["Its top has no imaginary vibration among the atoms that were moved, so it's very flat, or needs more of the face to move."]}}, "other_reactions": [{"equation": "PhCOOH → C₇H₅O₂* + H*, by O–H scission, opening one of the face's Si–O bonds", "notes_on_the_results": {"doubts": ["At 250 °C its product mostly falls back."]}}]}}, "inhibitor_layers": {"TiN(100)": {"form": "a layer of C₇H₅O₂ from PhCOOH, held by O–Ti bonds (PhCOOH → C₇H₅O₂* + ½ H₂)", "doubts": ["Some of these results are doubtful; see the notes after them."], "molecules_in_the_cell": 10, "molecules_per_nm2": 5.6, "height_Å": 7.9, "bonds_to_the_face": {"O–Ti": {"for_each_molecule": 2.0, "mean_Å": 2.05}}, "share_of_the_face_hidden_from_above": 0.98, "widest_opening_from_above_Å": 0.6, "widest_opening_with_one_missing_Å": 0.8, "energy_of_adding_the_first_eV": {"r²SCAN+rVV10": -2.67, "rev-vdW-DF2": -2.25, "optB88-vdW": -2.5, "spread": "0.42 eV (16%)"}, "loss_by_heat": {"equation": "C₇H₅O₂* → C₇H₅O* + O*", "doubts": ["An acid's layer on a metal may also decompose by C–H scission, which wasn't searched, and so may go far sooner than this.", "Some of these results are doubtful; see the notes after them."], "reaction_energy_eV": {"r²SCAN+rVV10": 2.36, "rev-vdW-DF2": 2.45, "optB88-vdW": 2.3, "spread": "0.15 eV (6%)"}, "vibrations": "calculated and estimated", "notes_on_the_results": {"doubts": ["By r²SCAN+rVV10 at 250 °C its product mostly falls back, so its rate of crossing is an upper limit on its decomposing by this path.", "In C₇H₅O₂* → C₇H₅O* + O* nothing was followed to the gas. Its products lie where the path ended, which may be far above their lowest places. So the molecule may decompose nearly as fast as it crosses that top."]}}, "notes_on_the_results": {"doubts": ["The program warned of the cell with 2 molecules (density in vacuum).", "The program warned of the cell with 3 molecules (density in vacuum).", "The program warned of the cell with 4 molecules (density in vacuum).", "The program warned of the cell with 6 molecules (density in vacuum).", "The program warned of the cell with 7 molecules (density in vacuum).", "The program warned of the cell with 8 molecules (density in vacuum).", "The program warned of the cell with 9 molecules (density in vacuum).", "The program warned of the cell with 10 molecules (density in vacuum).", "The program warned of the cell with 11 molecules (density in vacuum).", "The program warned of the layer with a hole (density in vacuum)."]}}, "SiO₂": {"form": "a layer of C₇H₅O₂ from PhCOOH, held by O–Si bonds, in place of some of the face's OH (PhCOOH + OH* → C₇H₅O₂* + H₂O)", "molecules_in_the_cell": 5, "molecules_per_nm2": 3.4, "height_Å": 4.6, "bonds_to_the_face": {"O–Si": {"for_each_molecule": 1.0, "mean_Å": 1.65}}, "hydrogen_bonds": {"the face's O–H to its O": {"for_each_molecule": 0.2, "mean_Å": 1.76}}, "share_of_the_face_hidden_from_above": 0.89, "widest_opening_from_above_Å": 1.7, "widest_opening_with_one_missing_Å": 3.8, "face's_protons_left_in_the_cell": {"O–H": 1}, "energy_of_adding_the_first_eV": {"r²SCAN+rVV10": -0.4, "rev-vdW-DF2": -0.36, "optB88-vdW": -0.54, "HSE06-D3(BJ)": -0.49, "ωB97M-V": -0.41, "spread": "0.18 eV (45%)"}, "loss_by_heat": {"equation": "C₇H₅O₂* + H* → PhCOOH", "doubts": ["Some of these results are doubtful; see the notes after them."], "note": "In r²SCAN+rVV10 its top is crossed far faster than this, and the rate is set by the escape of what leaves.", "reaction_energy_with_the_by_product_in_the_gas_eV": {"r²SCAN+rVV10": 1.82, "rev-vdW-DF2": 1.52, "optB88-vdW": 1.83, "HSE06-D3(BJ)": 1.83, "ωB97M-V": 1.82, "spread": "0.31 eV (17%)"}, "vibrations": "calculated and estimated", "notes_on_the_results": {"doubts": ["Its top has no imaginary vibration among the atoms that were moved, so it's very flat, or needs more of the face to move.", "The step C₇H₅O₂* + H* → PhCOOH uses up a cell's 1 remaining acidic H, so by itself it can take at most 1 of its 5 molecules, and only thins the layer.", "The layer is crowded, in that its weakest molecule gains up to 0.5 eV less than a lone one in r²SCAN+rVV10. Any one molecule's loss can relieve that, so a fast loss may only thin the layer."]}}}}, "precursor_on_a_full_layer": {"TiN(100)": {"cell": "1.78 nm², with 300 atoms in the slab and its layer, 2×2 k-points and a cutoff of 540 eV", "not_searched": ["The clean face's reaction Ru(tmm)(CO)₃ → C₇H₅O₃Ru* + H*, by C–H scission, with the H going to the face's N wasn't searched here.", "The clean face's reaction Ru(tmm)(CO)₃ → RuC₇H₆O₃*, with new covalent bonds wasn't searched here."], "whole_molecule": {"held_by": "no bond or hydrogen bond, going by distances", "shortest_distances_Å": {"its O to an inhibitor's H": 2.59}, "height_of_its_Ru_above_the_undisturbed_layer's_highest_heavy_atom_Å": 3.7, "bader_charge_of_the_bound_molecule_e": -0.01, "binding_energy_eV": {"r²SCAN+rVV10": -0.43, "rev-vdW-DF2": -0.33, "optB88-vdW": -0.53, "spread": "0.20 eV (47%)"}, "vibrations": "estimated", "desorption": {"log10_rate_constant_per_second": {"r²SCAN+rVV10": ["at once", "at once", "at once"], "rev-vdW-DF2": ["at once", "at once", "at once"], "optB88-vdW": [12.6, "at once", "at once"]}}}}, "SiO₂": {"note": "These take the layer as given, though r²SCAN+rVV10 doesn't show it to stay at 250 or 350 °C.", "cell": "1.45 nm², with 161 atoms in the slab and its layer, 1×1 k-points and a cutoff of 540 eV", "doubts": ["Some of these results are doubtful; see the notes after them."], "not_searched": ["The products of loss of its CO to the gas didn't keep their bonds as DFT relaxed them."], "whole_molecule": {"held_by": "no bond or hydrogen bond, going by distances", "shortest_distances_Å": {"its C to an inhibitor's H": 2.68}, "height_of_its_Ru_above_the_undisturbed_layer's_highest_heavy_atom_Å": 1.7, "bader_charge_of_the_bound_molecule_e": -0.01, "binding_energy_eV": {"r²SCAN+rVV10": -0.6, "rev-vdW-DF2": -0.5, "optB88-vdW": -0.79, "HSE06-D3(BJ)": -0.56, "ωB97M-V": -0.7, "spread": "0.29 eV (48%)"}, "vibrations": "estimated", "desorption": {"log10_prefactor_per_second_at_250_C": 17.6, "log10_rate_constant_per_second": {"r²SCAN+rVV10": [11.7, 12.8, "at once"], "rev-vdW-DF2": ["at once", "at once", "at once"], "optB88-vdW": [9.5, 11.0, 12.1], "HSE06-D3(BJ)": [12.2, "at once", "at once"], "ωB97M-V": [10.5, 11.9, 12.8]}}}, "fastest_reaction_by_r²SCAN+rVV10_at_250_C": {"equation": "[C₇H₅O₂]* + Ru(tmm)(CO)₃ → [C₇H₅O₂]Ru(tmm)(CO)₂* + CO, where the inhibitor's group is in square brackets", "sort": "an attack at a lone pair of the inhibitor's O", "lengths_at_its_top_Å": {"Ru–C, parting": 2.9, "Ru–O, forming": 2.69}, "reaction_energy_with_the_by_product_in_the_gas_eV": {"r²SCAN+rVV10": 1.15, "rev-vdW-DF2": 1.22, "optB88-vdW": 0.9, "HSE06-D3(BJ)": 1.09, "ωB97M-V": 0.85, "spread": "0.37 eV (32%)"}, "desorption_barrier_of_the_by_product_eV": {"r²SCAN+rVV10": 0.15, "rev-vdW-DF2": 0.13, "optB88-vdW": 0.22, "HSE06-D3(BJ)": 0.15, "ωB97M-V": 0.19, "spread": "0.09 eV (60%)"}, "vibrations": "estimated", "log10_prefactor_per_second_at_250_C": 13.3}, "notes_on_the_results": {"doubts": ["D3's coefficients for Ru switch near these structures, by a step of about 0.11 eV for each such atom, so HSE06-D3(BJ)'s values are less sure."]}}}, "precursor_on_a_layer_with_one_molecule_missing": {"TiN(100)": {"cell": "1.78 nm², with 286 atoms in the slab and its layer, 2×2 k-points and a cutoff of 540 eV", "not_searched": ["The clean face's reaction Ru(tmm)(CO)₃ → C₇H₅O₃Ru* + H*, by C–H scission, with the H going to the face's N wasn't searched here.", "The clean face's reaction Ru(tmm)(CO)₃ → RuC₇H₆O₃*, with new covalent bonds wasn't searched here."], "whole_molecule": {"held_by": "no bond or hydrogen bond, going by distances", "shortest_distances_Å": {"its O to an inhibitor's H": 2.58}, "height_of_its_Ru_above_the_undisturbed_layer's_highest_heavy_atom_Å": 3.5, "bader_charge_of_the_bound_molecule_e": -0.01, "binding_energy_eV": {"r²SCAN+rVV10": -0.43, "rev-vdW-DF2": -0.33, "optB88-vdW": -0.52, "spread": "0.19 eV (44%)"}, "vibrations": "estimated", "desorption": {"log10_rate_constant_per_second": {"r²SCAN+rVV10": ["at once", "at once", "at once"], "rev-vdW-DF2": ["at once", "at once", "at once"], "optB88-vdW": [12.7, "at once", "at once"]}}}}, "SiO₂": {"note": "These take the layer as given, though r²SCAN+rVV10 doesn't show it to stay at 250 or 350 °C.", "cell": "1.45 nm², with 149 atoms in the slab and its layer, 1×1 k-points and a cutoff of 540 eV", "not_searched": ["The products of loss of its CO to the gas didn't keep their bonds as DFT relaxed them."], "whole_molecule": {"held_by": "no bond or hydrogen bond, going by distances", "shortest_distances_Å": {"its H to an inhibitor's O": 2.39}, "height_of_its_Ru_above_the_undisturbed_layer's_highest_heavy_atom_Å": -0.8, "bader_charge_of_the_bound_molecule_e": -0.01, "binding_energy_eV": {"r²SCAN+rVV10": -0.82, "rev-vdW-DF2": -0.76, "optB88-vdW": -1.08, "HSE06-D3(BJ)": -0.87, "ωB97M-V": -0.89, "spread": "0.32 eV (39%)"}, "vibrations": "estimated", "desorption": {"log10_prefactor_per_second_at_250_C": 17.6, "log10_rate_constant_per_second": {"r²SCAN+rVV10": [9.1, 10.8, 11.8], "rev-vdW-DF2": [9.9, 11.3, 12.3], "optB88-vdW": [6.0, 8.2, 9.7], "HSE06-D3(BJ)": [8.5, 10.2, 11.4], "ωB97M-V": [8.3, 10.1, 11.2], "spread": [3.9, 3.1, 2.6]}}}, "fastest_reaction_by_r²SCAN+rVV10_at_250_C": {"equation": "[C₇H₅O₂]* + Ru(tmm)(CO)₃ → [C₇H₅O₂]Ru(tmm)(CO)₂* + CO, where the inhibitor's group is in square brackets", "doubts": ["Some of these results are doubtful; see the notes after them."], "sort": "an attack at a lone pair of the inhibitor's O", "lengths_at_its_top_Å": {"Ru–C, parting": 2.78, "Ru–O, forming": 2.62}, "reaction_energy_with_the_by_product_in_the_gas_eV": {"r²SCAN+rVV10": 0.7, "rev-vdW-DF2": 0.72, "optB88-vdW": 0.4, "HSE06-D3(BJ)": 0.63, "ωB97M-V": 0.46, "spread": "0.32 eV (46%)"}, "desorption_barrier_of_the_by_product_eV": {"r²SCAN+rVV10": 0.13, "rev-vdW-DF2": 0.12, "optB88-vdW": 0.17, "HSE06-D3(BJ)": 0.15, "ωB97M-V": 0.13, "spread": "0.05 eV (38%)"}, "vibrations": "calculated and estimated", "log10_prefactor_per_second_at_250_C": 14.1, "notes_on_the_results": {"doubts": ["Its saddle wasn't followed down to the reactants and the products."]}}, "other_reactions": [{"equation": "O–H* + Ru(tmm)(CO)₃ → O–Ru(CO)₃(tmm·H)*", "notes_on_the_results": {"doubts": ["At 250 °C its product mostly falls back."]}}]}}, "comparison": {"about": "These are calculated steps on ideal slabs, and no forecast of whether or where a film grows, even where the methods agree. A rule that we built on such steps called 22 of 50 published cases of selective deposition rightly (44%), where always saying “no selectivity” gets 25. What follows comes from the same states as the rates above. The precursor's uptake is how often an empty site gains it for at least a second. Where the bound molecule stays that long, every collision is assumed to count, less any that a calculated saddle before that state turns back. Otherwise it's the collisions times the chance of its likeliest reaction that leaves its central atom there. It has a range where a product can fall back or carry that atom off, or where the whole molecule, if it ignored its neighbours, would fill most sites but leaves within a second, as the further step that uses that state up takes a second or no time. Where r²SCAN+rVV10 has a by-product leave within that second, its calculated exit is the further step, and gives no range. By our own criterion the inhibitor stays where a lone molecule takes the layer's form within 100 s at 100 Pa, and then can't return to the gas within a second. A form that loses an H to a metal, or an acidic one to a bare metallic nitride's N or a metal's adsorbed O (whose hop to the metal is assumed), stays instead unless it's over 0.2 eV uphill in free energy, with that H adsorbed or gone as H₂ at 0.1 Pa, and always where we lack the H's energy. The layer is then taken to be complete, unless heat removes one of its molecules, or takes one over the top of a scission on a metal (other than a β hydrogen's), within a second, which may only thin it, and the precursor then has no rate. Nor has it where a form that wouldn't last crosses such a top, or loses one of two fragments other than H, sooner than it returns to the gas. Otherwise, where no form stays the surface is taken to be clean, though a few molecules may still break there, and where only another form does, whose layer wasn't calculated, the precursor has no rate. A layer is full by our own cut-off on what a further molecule gains, and a missing molecule's site is as it was before the inhibitor came. Further bonds, cross-links and reactions of a molecule's leftover ligands are left out, and only a few sorts of loss were searched. A form that has given off a by-product is assumed not to return, though on a hydroxylated oxide it might, by taking a neighbouring OH's proton.", "the_inhibitor's_fate": {"TiN(100)": {"note": "These leave out a possible way of decomposing, which wasn't searched.", "r²SCAN+rVV10": ["stays", "stays", "stays"], "rev-vdW-DF2": ["stays", "stays", "stays but may not fill its layer"], "optB88-vdW": ["stays", "stays", "stays"]}, "SiO₂": {"r²SCAN+rVV10": ["stays", "is thinned by heat", "is thinned by heat"], "optB88-vdW": ["stays", "is thinned by heat", "is thinned by heat"], "HSE06-D3(BJ)": ["stays", "is thinned by heat", "is thinned by heat"], "ωB97M-V": ["stays", "is thinned by heat", "is thinned by heat"]}}, "log10_of_the_precursor's_uptake_on_TiN(100)_over_that_on_SiO₂": {"without the inhibitor": {"r²SCAN+rVV10": [7.6, "6.8 to 8.0", "3.2 to 9.5"], "rev-vdW-DF2": ["5.3 to 7.1", "2.6 to 7.3", "0.3 to 8.0"], "optB88-vdW": [4.2, "1.8 to 5.7", "-0.4 to 6.8"], "spread": [3.4, 5.0, 3.6]}}, "at_250_C": {"without the inhibitor": "By r²SCAN+rVV10, on TiN(100) the precursor is taken up by reacting (Ru(tmm)(CO)₃ → Ru(tmm)(CO)₂* + CO*), at about 10^3 s⁻¹, or at about 10^4 s⁻¹ if the product of another path (Ru(tmm)(CO)₃ → RuC₇H₆O₃*, with new covalent bonds), which can fall back, is used up at once. On SiO₂ the precursor is taken up by reacting (O–H* + Ru(tmm)(CO)₃ → O–Ru(CO)₃(tmm·H)*), at about 10^-4 s⁻¹. Its calculated uptake is at least tenfold faster on TiN(100) by all 3 methods."}}}